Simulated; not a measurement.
{"formula": "Nb3Ni3Rh2", "space_group": "Pmmm", "property": "Bader charges", "method": {"name": "r²SCAN, with Bader's analysis of the density", "program": "our DFT code", "known_error": "In our tests on over 100 crystals, our DFT code's and VASP's mean charges of an element differed by 0.01 e in the median, and by about 0.3 e at most, in perchlorates, where our DFT code's match a calculation with all the electrons."}, "notes": ["Sites are numbered by element in the order of the structure's list, and are given only where an element's atoms differ by 0.05 e or more.", "A Bader charge is not an oxidation state: in a salt it's usually smaller, and in an alloy it also counts how the atoms share the space.", "Our own script averages the atoms' charges, and gives any maximum of the density on a bond between two like atoms of a non-metal or metalloid to those atoms.", "Electrons between the atoms, as in an electride, count as an atom's unless the density has a maximum there."], "values": {"mean_charges_e": {"Nb": 1.05, "Ni": -0.42, "Rh": -0.96}, "charges_of_unlike_sites_e": {"Nb1": 0.87, "Nb2": 1.14, "Ni1": -0.29, "Ni2": -0.65, "Ni3": -0.31}, "mean_basin_volumes_Å3": {"Nb": 13.3, "Ni": 12.5, "Rh": 17.0}}, "structure": {"cell": {"a": 3.768, "b": 3.786, "c": 7.82}, "sites": [["Nb", "1a", 0, 0, 0], ["Nb", "2s", 0.5, 0, 0.2626], ["Ni", "1c", 0, 0, 0.5], ["Ni", "1f", 0.5, 0.5, 0], ["Ni", "1h", 0.5, 0.5, 0.5], ["Rh", "2r", 0, 0.5, 0.2651]], "relaxed_in": "r²SCAN", "starting_structure": "a calculated one from the Alexandria database"}, "ground_state": {"method": "r²SCAN", "program": "our DFT code", "energy_above_hull_meV_per_atom": 75, "magnetic_order": "none"}, "run_times": {"this_property": ["Our DFT code, r²SCAN single point with Bader charges (8 atoms, 800 k-points): 84 s on 4 vCPUs (Intel Xeon)."]}}